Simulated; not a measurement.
{"formula": "YAgSnSe3", "space_group": "Cmcm", "property": "refractive index and optical absorption", "method": {"name": "r²SCAN by independent particles, moved to HSE06's gap, without excitons, local fields, phonons or spin–orbit coupling", "program": "dft", "known_error": "In our tests on 54 crystals with direct gaps over 1.2 eV, it missed the refractive index measured below the gap by 3% on average, while Abbe numbers were about a quarter too high, and absorption near the edge was often only half the measured."}, "notes": ["The onsets share the error of HSE06's gap. In our tests on 80 compounds of Cu or Ag, HSE06 missed the measured gap by 0.35 eV on average, and was usually too narrow.", "Coordinates of k are in the reciprocal axes of the conventional cell.", "The remaining notes are on the crystal's structure and ground state.", "r²SCAN puts Cu's and Ag's filled d levels too high, so such a compound's gap is typically 0.6 to 1.1 eV too narrow, and can close."], "caution": "Some of these results are doubtful; see the notes after them.", "values": {"refractive_index_at_long_wavelengths": 3.24, "electronic_permittivity": 10.5, "refractive_index_at_589_nm": 3.93, "refractive_index_at_589_nm_by_polarisation": {"along a": 4.09, "along b": 3.97, "along c": 3.72}, "birefringence_at_long_wavelengths": 0.259, "birefringence_at_589_nm": 0.373, "abbe_number": null, "onset_of_direct_absorption_at_1_per_μm_eV": 2.26, "onset_above_band_gap_eV": 0.81, "onset_of_direct_absorption_at_10_per_μm_eV": 2.47, "direct_absorption_at_589_nm_per_μm": 0, "efficiency_of_an_ideal_solar_cell_0.5_μm_thick_by_direct_absorption_percent": 10.1}, "structure": {"cell": {"a": 4.114, "b": 13.544, "c": 10.736}, "sites": [["Ag", "4c", 0, 0.4705, 0.25], ["Y", "4a", 0, 0, 0], ["Sn", "4c", 0, 0.7569, 0.25], ["Se", "4c", 0, 0.0962, 0.25], ["Se", "8f", 0, 0.3569, 0.0562]], "relaxed_in": "r²SCAN", "starting_structure": "a calculated one from the Open Quantum Materials Database"}, "ground_state": {"method": "r²SCAN", "program": "dft", "energy_above_hull_meV_per_atom": 91, "magnetic_order": "none"}, "notes_on_the_results": {"notes": ["Every transition is moved up by 0.41 eV, which makes the least direct gap 2.19 eV, as in HSE06. The band gap in HSE06 is 1.45 eV, and without phonons nothing is absorbed between the two.", "The transition across r²SCAN's least direct gap, at the zone-boundary point k = (0.5, 0.5, 0), is weak: its Kane energy 2|p|²/m is 0.18 eV, as a mean over polarisations (0.00 along a, 0.00 along b and 0.53 along c). The first transition at that point whose mean Kane energy is 1 eV or more lies 0.89 eV higher.", "The polarisations' onsets lie close together: their spread, from where one reaches 1 per μm to where all do, is 0.02 eV.", "Up to 9 eV, the mean ε₂, smoothed by 0.1 eV, has peaks of 26 at 3.6 eV and 5.6 at 6.7 eV.", "The mean index rises by 0.8548 from 656 to 486 nm, for an Abbe number of 3.4, which doesn't count, since the crystal absorbs at or near those wavelengths.", "Sunlight (AM1.5G) offers 30.7 mA/cm² above the band gap of 1.45 eV, of which a film 500 nm thick on a mirror, with no reflection at its front, absorbs 9.7 by direct transitions. With only the radiative loss of a perfect absorber with that gap, a film's efficiency would be 10.1%. With so indirect a gap a real film also absorbs with a phonon's help, as silicon does, and could be far more efficient.", "Spin–orbit coupling, which is left out, narrows the least direct gap by 0.09 eV, and may move the onsets by as much. The absorption at 589 nm could then be much stronger."]}, "run_times": {"this_property": ["HSE06 single point with band energies (12 atoms, 81 k-points, bands at 4 k-points): 41 s on 16 vCPUs (AMD EPYC).", "r²SCAN single point with independent-particle optics (12 atoms, 81 k-points, 157 bands, k·p interpolation between the k-points): 63 s on 4 vCPUs (AMD EPYC).", "r²SCAN single point with independent-particle optics (12 atoms, 81 k-points, 1 k-point for the optics, 32 empty bands): 24 s on 4 vCPUs (AMD EPYC).", "Together these used 17 vCPU-minutes."]}}